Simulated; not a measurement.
{"formula": "MgAs4", "space_group": "P4_12_12", "property": "point defect", "of": {"defect": "Ge on As's site", "site": ["As", "8b", 0.0692, 0.676, 0.7975]}, "method": {"name": "HSE06 supercell at one k-point, with the atoms held where r²SCAN left them after a search in PBEsol, and corrected for its size", "program": "VASP 6.6.1, with our DFT code for the band gap and the permittivities, and pydefect 0.10.1 for the correction"}, "notes": ["Charges from +1 to −1 were calculated, in a supercell of 80 atoms whose images lie 10.9 Å apart. There, at one mean-value k-point, away from Γ, VASP relaxed nine defect structures with PBEsol, and then, with r²SCAN, the best at each charge that the defect held. A relaxation stops, often at its first step in the second functional, once it is predicted to gain under 4 meV more in the first or 8 meV in the second, and that gain is counted. One that runs out of steps may have up to 50 meV left. The size correction (after Kumagai and Oba) uses a static permittivity of 12.5 to 15.4 by axis. Of two sites it is on the one that is lowest at a charge of −1, by 0.59 eV in PBEsol. Its other charges were started only there, and on another site its levels may differ.", "Only the nearest neighbours are listed, so longer bonds may be left out.", "A shallow level's depth isn't the hybrid's own, since the model takes its mass and permittivity from the study in r²SCAN.", "The remaining notes are on the crystal's structure and ground state.", "The gap in r²SCAN is typically 20 to 30% too narrow, by our tests."], "caution": "Some of these results are doubtful; see the notes after them.", "values": {"host_band_gap_eV": 1.47, "stable_charges": [0, -1], "transition_levels": [{"charges": "0/-1", "above_valence_band_eV": 0.07, "below_conduction_band_eV": 1.4, "kind": "shallow acceptor"}]}, "structure": {"cell": {"a": 5.435, "c": 15.895}, "sites": [["Mg", "4a", 0.1974, 0.1974, 0], ["As", "8b", 0.0205, 0.9007, 0.1251], ["As", "8b", 0.0692, 0.676, 0.7975]], "relaxed_in": "r²SCAN", "starting_structure": "a measured one from the Crystallography Open Database"}, "ground_state": {"method": "r²SCAN", "program": "our DFT code", "energy_above_hull_meV_per_atom": 0, "magnetic_order": "none"}, "notes_on_the_results": {"notes": ["VASP then ran HSE06 on two of the defect's structures and on the perfect cell, with the atoms held. Those are the states that were stable in r²SCAN or might become so, and the hybrid hasn't tested any other charge. The valence-band top is the perfect cell's highest level, moved by r²SCAN's step from its k-point to the true top, and the gap of 1.5 eV is HSE06's by our DFT code.", "As the Fermi level rises through the gap, the defect's charge goes from 0 to −1. (0/−1) is shallow: no deeper state of its hole was found, and a hydrogen-like model with a calculated band mass of 1 free-electron masses binds it by roughly 0.067 eV. No positive state was found to be stable in the gap.", "Counting from the valence-band top, the study from r²SCAN's energies, in the same gap, has (0/−1) shallow, about 0.067 eV from the valence-band top by a hydrogen-like model.", "At a charge of −1, it has 3 As at 2.46 to 2.50 Å and 1 Mg at 2.81 Å, where As had 3 As at 2.42 to 2.47 Å and 1 Mg at 2.96 Å.", "In HSE06 some of the charge is in a band at a charge of 0, so that state is left out.", "These further numbers aren't settled. A state at a charge of 0 isn't counted, since some of the charge is in a band. If it is counted, then by HSE06's own states, at 0 and −1, (0/−1) lies 0.09 eV above the valence-band top. The energy of so spread a hole depends on the cell. At its one k-point, the perfect crystal's highest filled level lies 0.12 eV below the valence-band top, and the hole gains up to 0.07 eV by exchange with itself."], "on_the_method": {"known_error": "Only two deep acceptors' levels were checked, which were 0.06 and 0.13 eV deeper than measured."}}, "run_times": {"this_property": ["Our DFT code, r²SCAN single point (20 atoms, 18 k-points): 17 s on 4 vCPUs (Intel Xeon).", "Our DFT code, HSE06 single point with band energies (20 atoms, 36 k-points, bands at 3 k-points): 4.5 min on 16 vCPUs (Intel Xeon).", "Our DFT code, r²SCAN single point with band energies (20 atoms, 36 k-points, bands at 4 k-points): 36 s on 4 vCPUs (Intel Xeon).", "Our DFT code, r²SCAN DFPT Γ-point phonons, permittivity and Born charges with their ground state (20 atoms, 50 k-points, further k-points of its own for the field's response): 3.2 min on 16 vCPUs (AMD EPYC).", "pydefect, finite-size charge corrections, 9 runs: 2 to 3 s each on 4 vCPUs (AMD EPYC), summing to 19 s.", "Its runs, timed or not, include those on the perfect crystal, and the semilocal search for the defect's structures."]}}